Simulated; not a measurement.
{"formula": "Ba3IrIn2", "space_group": "C2/c", "property": "orbital make-up of the electronic states", "method": {"name": "r²SCAN, with Löwdin's projections of the states", "program": "our DFT code", "known_error": "In our tests on 61 crystals, our DFT code and VASP agreed within 0.05 eV on a centre and 1 point on a share nine times in ten, but another choice of orbitals often changes a share by 10 to 60% of itself, and typically moves a centre by 0.1 eV, or by 0.3 for an early metal's d and 0.7 for a metal's p."}, "notes": ["Our DFT code projects the states on free atoms' orbitals, made orthogonal by Löwdin's method, and our own script averages over energy, so counts and shares are approximate.", "A shell's centre is the mean energy of the middle 80% of its filled states, over all its element's atoms, and its marks are the means around their 10% and 90% points. Its count includes its share of the bonds, so a formally empty shell has one too.", "Energies are from the Fermi level, and states are counted down to −12 eV, or −17 for Ba 5p, In 5s and In 5p. A shell may have gaps between its marks, so its centre is a mean and needn't be a level. Weight in a distant band can pull a mark far out, and the centre too.", "Densities of states are of both spins, and are converged to about 5%, except beside narrow peaks and in dips. Those at the Fermi level are averaged over about 0.1 eV, so beside a steep edge they take in its tail.", "The rest of the states lies in shells that aren't named, such as most elements' outer s, or in no orbital, as between the atoms. Most metals' empty p shells aren't projected on, so their neighbours' counts and shares take in part of that weight.", "The empty d shell of Ba is projected on for the shares, and not for the counts.", "The d shell of Ba is wide enough to take in part of the neighbours' states, so its weight at the Fermi level can be too high.", "These states are calculated without spin–orbit coupling, which would split Ba 5p, In 5p and Ir 5d."], "values": {"filled_shells": {"Ba 5p": {"electrons_per_atom": 6.0, "centre_eV": -14.12, "lower_mark_eV": -14.5, "upper_mark_eV": -13.9}, "Ir 5d": {"electrons_per_atom": 8.5, "centre_eV": -1.98, "lower_mark_eV": -2.5, "upper_mark_eV": -1.3}, "In 5s": {"electrons_per_atom": 1.4, "centre_eV": -5.53, "lower_mark_eV": -6.6, "upper_mark_eV": -2.6}, "In 5p": {"electrons_per_atom": 2.8, "centre_eV": -1.62, "lower_mark_eV": -5.7, "upper_mark_eV": -0.3}}, "states_at_the_fermi_level_per_eV_per_atom": 0.73, "mean_states_per_eV_per_atom_in_ranges_from_the_fermi_level": {"−1.5 to 0 eV": 0.62, "−0.3 to 0 eV": 0.66, "0 to 0.3 eV": 0.66, "0 to 1.5 eV": 0.75}, "shares_at_the_fermi_level_percent": {"Ba 5d": 38, "In 5p": 37, "Ir 5d": 12, "In 5s": 1, "the rest": 12}, "states_at_the_fermi_level_per_eV_per_atom_of_its_element": {"Ba 5d": 0.55, "Ir 5d": 0.53, "In 5s": 0.022, "In 5p": 0.81}}, "structure": {"cell": {"a": 11.602, "b": 10.997, "c": 7.418, "beta": 107.29}, "sites": [["Ba", "4e", 0, 0.0627, 0.25], ["Ba", "8f", 0.1501, 0.3817, 0.0431], ["Ir", "4e", 0, 0.7901, 0.25], ["In", "8f", 0.1589, 0.2851, 0.5773]], "relaxed_in": "r²SCAN", "starting_structure": "a calculated one from the Alexandria database"}, "ground_state": {"method": "r²SCAN", "program": "our DFT code", "energy_above_hull_meV_per_atom": 89, "magnetic_order": "none"}, "notes_on_the_results": {"notes": ["Within 1.5 eV of the Fermi level the density of states, per eV and atom and averaged over about 0.1 eV, is highest (0.93) at the upper end of that range. Within 1.5 eV of the Fermi level it is lowest (0.29) at −1.30 eV."]}, "run_times": {"this_property": ["Our DFT code, r²SCAN single point with density of states, 2 runs (12 atoms, 5×5×5 k-mesh, 810-point k-mesh for the density of states): 47 s to 2.0 min each on 16 vCPUs.", "Of these, the runs added for the analysis of the shells (methods run: r²SCAN) used 13 vCPU-minutes.", "Of these, the runs added for the analysis of the Fermi level (methods run: r²SCAN) used 32 vCPU-minutes.", "A calculation may also rest on runs that weren't added for it."]}}